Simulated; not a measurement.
{"formula": "La2BiCuS5", "space_group": "Pnma", "property": "relaxed structure and formation energy", "method": {"name": "r²SCAN", "program": "dft", "known_error": "On compounds other than oxides and halides in our tests, it missed measured formation enthalpies by 0.06 eV per atom and volumes by 1.6% on average. Its competing phases and elements may have used one too. Put on one zero, their energies agreed within 0.13 meV per atom in nine of ten, but about one magnetic run in fifty ended in another state."}, "notes": ["A learned potential took the relaxation's first steps, and DFT finished it. No distortion of lower symmetry was looked for, except any that an order of spins or orbitals brings, so the crystal may be unstable against one.", "The values with spin–orbit coupling rest on a further run, with no atom moved. All the others leave it out. In our tests on four compounds of Pb, formation energies lay 0.12 eV per atom below measured enthalpies on average without the coupling, and 0.03 below with it.", "The hull is built from a list of measured and predicted phases of these elements, in the same method. Most of those were relaxed by a learned potential and then loosely by DFT, which in a few left the potential's cell as it was.", "In our tests the cohesive energies of 22 transition metals missed by 0.4 eV per atom on average, and a compound carries its elements' errors in proportion.", "Without spin–orbit coupling, which lowers free atoms of Tl, Pb, Bi and Po, the cohesive energy is too high.", "A label such as La1 counts that element's sites, in the structure's order.", "Our list of phases has no other structure of this formula, so none was compared.", "r²SCAN puts Cu's and Ag's filled d levels too high, so such a compound's gap is typically 0.6 to 1.1 eV too narrow, and can close."], "values": {"formation_energy_eV_per_atom": -1.588, "energy_above_hull_meV_per_atom": 0, "cohesive_energy_eV_per_atom": 4.79, "band_gap_eV": 1.25, "gap_is_direct": true, "least_direct_gap_eV": 1.25, "density_g_per_cm3": 5.73, "volume_Å3_per_atom": 22.87, "magnetic_order": "none", "formation_energy_with_spin_orbit_eV_per_atom": -1.55, "band_gap_with_spin_orbit_eV": 1.16, "least_direct_gap_with_spin_orbit_eV": 1.18, "dimensions_of_bonding": 3, "is_polar": false, "nearest_neighbours_Å": {"Cu–S": 2.27, "Bi–S": 2.71, "La–S": 2.95}, "neighbours": {"La1": "8 S at 2.95 to 3.45 Å and 1 Cu at 3.28 Å", "La2": "8 S at 2.98 to 3.18 Å", "Bi": "6 S at 2.71 to 2.92 Å [BiS₆ octahedron, angles 84 to 97°]", "Cu": "4 S (1 at 2.27, 2 at 2.34 and 1 at 2.49 Å), 2 Cu at 2.95 Å and 1 La at 3.28 Å [CuS₄, with angles of 91, 105 and 117°]", "S1": "1 Bi at 2.77 Å and 4 La (2 at 2.98 and 2 at 3.02 Å)", "S2": "3 Cu (2 at 2.34 and 1 at 2.49 Å), 1 Bi at 2.80 Å and 2 La at 3.00 Å", "S3": "2 Bi at 2.92 Å and 3 La (2 at 2.98 and 1 at 3.01 Å)", "S4": "2 Bi at 2.71 Å (95° apart) and 3 La (1 at 3.16, 1 at 3.18 and 1 at 3.45 Å)", "S5": "1 Cu at 2.27 Å and 4 La (2 at 2.95 and 2 at 2.98 Å)"}, "shortest_distances_of_other_pairs_Å": {"Bi–Cu": 3.95, "La–La": 4.0, "Bi–Bi": 4.0}, "lowest_mixture_of_other_formulas": [{"formula": "LaBiS3", "space_group": "P2_1/m", "share_of_atoms": 0.556, "formation_energy_eV_per_atom": -1.479, "structure_is_by_analogy": true}, {"formula": "LaCuS2", "space_group": "Pnma", "share_of_atoms": 0.444, "formation_energy_eV_per_atom": -1.706, "structure_is_from": "our own calculations"}], "energy_above_that_mixture_meV_per_atom": -8}, "structure": {"cell": {"a": 12.06, "b": 3.998, "c": 17.075}, "sites": [["La", "4c", 0.0352, 0.25, 0.1733], ["La", "4c", 0.3741, 0.25, 0.0971], ["Bi", "4c", 0.2996, 0.25, 0.8629], ["Cu", "4c", 0.4099, 0.25, 0.4972], ["S", "4c", 0.0102, 0.25, 0.7017], ["S", "4c", 0.0854, 0.25, 0.9262], ["S", "4c", 0.106, 0.25, 0.4687], ["S", "4c", 0.2624, 0.25, 0.2655], ["S", "4c", 0.3087, 0.25, 0.6095]], "relaxed_in": "r²SCAN", "before_relaxation": {"source": "a calculated one from the Materials Project", "space_group": "Pnma", "cell": {"a": 12.03, "b": 4, "c": 17.061}, "sites": [["La", "4c", 0.0331, 0.25, 0.173], ["La", "4c", 0.3736, 0.25, 0.0974], ["Bi", "4c", 0.3001, 0.25, 0.8632], ["Cu", "4c", 0.4082, 0.25, 0.4979], ["S", "4c", 0.0108, 0.25, 0.7019], ["S", "4c", 0.0862, 0.25, 0.9273], ["S", "4c", 0.1061, 0.25, 0.4688], ["S", "4c", 0.2639, 0.25, 0.2661], ["S", "4c", 0.309, 0.25, 0.6108]]}}, "notes_on_the_results": {"notes": ["Through its 8 S, La1 shares faces with 4 La, edges with 4 Bi and 3 Cu, and corners with 6 La and 2 Cu. Through its 8 S, La2 shares faces with 4 La, edges with 2 La and 3 Bi, and corners with 4 La, 4 Bi and 2 Cu. Through its 6 S, Bi shares edges with 7 La and 2 Bi, and corners with 4 La and 3 Cu. Through its 4 S, Cu shares edges with 3 La and 2 Cu, and corners with 4 La, 3 Bi and 2 Cu (Cu–S–Cu 117°).", "The formation energy is relative to double hcp La, rhombohedral Bi, fcc Cu and orthorhombic S₈.", "The relaxed crystal is itself among the listed phases, one from the Materials Project, and the Materials Project or the COD lists a sample in its space group.", "No moments survive from a start with parallel spins.", "The band gap is direct, at Γ."]}, "run_times": {"relaxation_and_ground_state": ["The learned potential PET-MAD, first guess at the structure, which DFT may not use (36 atoms): 16 s on 4 vCPUs (AMD EPYC).", "r²SCAN single point, 2 runs (36 atoms): 13 s (8 k-points) and 77 s (12 k-points, spin-polarised) on 4 vCPUs (Intel Xeon).", "r²SCAN single point (36 atoms, 60 k-points): 14 s on 16 vCPUs (AMD EPYC).", "r²SCAN relaxation (36 atoms, 12 k-points, 8 steps): 69 s on 4 vCPUs (AMD EPYC 9R45).", "r²SCAN single point with band energies (36 atoms, 12 k-points, bands at 32 k-points): 20 s on 16 vCPUs (AMD EPYC).", "r²SCAN single point with band energies (36 atoms, 12 k-points, bands at 4 k-points): 21 s on 4 vCPUs (AMD EPYC).", "r²SCAN+SOC single point with band energies (36 atoms, 8 k-points, bands at 13 k-points): 55 s on 16 vCPUs (AMD EPYC).", "Together these used 37 vCPU-minutes."]}}